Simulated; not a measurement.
{"formula": "CsPaSe3", "space_group": "Pm-3m", "property": "refractive index and optical absorption", "method": {"name": "r²SCAN+rVV10 by independent particles, moved to HSE06's gap, without excitons, local fields, phonons or spin–orbit coupling", "program": "dft", "known_error": "In our tests on 54 crystals with direct gaps over 1.2 eV, it missed the refractive index measured below the gap by 3% on average, while Abbe numbers were about a quarter too high, and absorption near the edge was often only half the measured."}, "notes": ["If p, d or f levels of Pa form a band edge, spin–orbit coupling mixes them, which can brighten a weak or forbidden transition, though not one that parity forbids. r²SCAN+rVV10 misplaces the f levels of Pa, so the transitions from or to them are unreliable.", "The onsets share the error of HSE06's gap. In our three tests on gaps that end in an empty f level, HSE06 without spin–orbit coupling lay 0 to 1.1 eV above the measured optical gap.", "The remaining notes are on the crystal's structure and ground state.", "Few compounds of Pa have been made, so a missing competing phase is likelier than usual.", "With spin–orbit coupling a gap in r²SCAN+rVV10 is usually too narrow, so it needn't be nearer the real one than the gap without."], "caution": "Some of these results are doubtful; see the notes after them.", "structure": {"cell": {"a": 5.495}, "sites": [["Cs", "1a", 0, 0, 0], ["Pa", "1b", 0.5, 0.5, 0.5], ["Se", "3c", 0, 0.5, 0.5]], "relaxed_in": "r²SCAN+rVV10", "starting_structure": "a calculated one from the Open Quantum Materials Database"}, "values": {"refractive_index_at_long_wavelengths": 2.86, "electronic_permittivity": 8.2, "refractive_index_at_589_nm": 2.66, "abbe_number": null, "onset_of_direct_absorption_at_1_per_μm_eV": 1.58, "onset_above_band_gap_eV": 0.0, "onset_of_direct_absorption_at_10_per_μm_eV": 1.63, "direct_absorption_at_589_nm_per_μm": 28, "efficiency_of_an_ideal_solar_cell_0.5_μm_thick_by_direct_absorption_percent": 30.7}, "ground_state": {"method": "r²SCAN+rVV10", "program": "dft", "energy_above_hull_meV_per_atom": 0, "magnetic_order": "none"}, "notes_on_the_results": {"notes": ["Every transition is moved up by 0.51 eV, which makes the least direct gap 1.58 eV, as in HSE06. That is also its band gap.", "The transition across r²SCAN+rVV10's least direct gap, at R, is weak: its Kane energy 2|p|²/m is 0.96 eV, as a mean over polarisations. Several states lie at each end, and the Kane energy is summed over those at one end. The first transition at that point whose mean Kane energy is 1 eV or more lies 0.05 eV higher. But absorption is strong just above that gap, so the transition across the least direct gap doesn't describe the edge.", "Up to 9 eV, the mean ε₂, smoothed by 0.1 eV, has peaks of 10 at 1.8 eV, 8.1 at 3.9 eV, 6.7 at 5.6 eV and 6.2 at 7.2 eV.", "Light of 589 nm lies above the direct gap, so the index there is the real part of a complex one, which we haven't tested and which can change fast with the wavelength. The index doesn't rise from 656 nm to 486, where it is 3.07 and 2.41, so it has no Abbe number.", "Sunlight (AM1.5G) offers 26.2 mA/cm² above the band gap of 1.58 eV, of which a film 500 nm thick on a mirror, with no reflection at its front, absorbs 26.0. With only the radiative loss of a perfect absorber with that gap, a film's efficiency would be 30.7%.", "Spin–orbit coupling, which is left out, narrows the least direct gap by 0.33 eV, and may move the onsets by as much. A solar cell's efficiency could be far from this one.", "The remaining notes are on the crystal's structure and ground state.", "At its size, the gap in r²SCAN+rVV10 is typically 20 to 40% too narrow, by our tests, and can be under half the real one."]}, "run_times": {"this_property": ["HSE06 single point with band energies (5 atoms, 5×5×5 k-mesh, bands at 3 k-points): 52 s on 16 vCPUs (Intel Xeon).", "r²SCAN+rVV10 single point with independent-particle optics (5 atoms, 5×5×5 k-mesh, 77 bands, k·p interpolation between the k-points): 30 s on 4 vCPUs (Intel Xeon).", "r²SCAN+rVV10 single point with independent-particle optics (5 atoms, 5×5×5 k-mesh, 1 k-point for the optics, 21 empty bands): 9 s on 4 vCPUs (Intel Xeon).", "Together these used 16 vCPU-minutes."]}}